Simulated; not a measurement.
{"series": "Ions by the loss of Ph from SiPhFₙ, in the gas", "what_changes": "the number of F ligands, n", "about": "These values are gathered from the members' own records, and the series may have further members that aren't given here. A pair of members is compared in the methods that have both. The methods disagree on it if two put it in opposite orders, each by more than any stated margin, and it's otherwise too close to tell if one is within that margin. Signs are counted likewise. A percentage is null where the mean size is within the margin. Agreement between methods doesn't show that they're right.", "quantities": [{"quantity": "the threshold at 0 K of dissociative attachment, with the electron on what is lost, in eV", "methods_and_checks": ["A threshold is the least energy that an electron has to bring for the parts at rest, with no barrier or resonance calculated, and a negative one means that the step gives out energy. Single points in PySCF, in a triple-zeta basis with diffuse functions (quadruple zeta for CCSD(T)), on ωB97X-D3(BJ) structures, with a shared spin–orbit shift and, unless the value is vertical, zero-point energy. A member may never have been made. Each ion has the lowest form that any start reached. Other isomers weren't searched for, and may lie lower. Thresholds of attachment aren't checked against measurements."], "members": [{"member": "e⁻ + SiPh → Si + Ph⁻", "ωB97M-V": 2.46, "PBE0-D3(BJ)": 2.61, "r²SCAN-D4": 2.53, "B2GP-PLYP-D3(BJ)": 2.54, "CCSD(T)": 2.42}, {"member": "e⁻ + SiPhF2 → SiF2 + Ph⁻", "ωB97M-V": 0.9, "PBE0-D3(BJ)": 1.4, "r²SCAN-D4": 1.46, "B2GP-PLYP-D3(BJ)": 1.22, "CCSD(T)": 1.06}, {"member": "e⁻ + SiPhF3 → SiF3 + Ph⁻", "ωB97M-V": 3.65, "PBE0-D3(BJ)": 3.62, "r²SCAN-D4": 3.5, "B2GP-PLYP-D3(BJ)": 3.64, "CCSD(T)": 3.62}], "agreement": {"margin": 0.05, "all methods": {"on_each_member's_sign": {"agree": 3, "disagree": 0}, "on_each_pair's_order": {"agree": 3, "disagree": 0}}, "PBE0-D3(BJ) against ωB97M-V": {"on_each_member's_sign": {"agree": 3, "disagree": 0}, "on_each_pair's_order": {"agree": 3, "disagree": 0}, "mean_difference": 0.207, "mean_absolute_difference_as_percent_of_the_mean_size": 9.7, "mean_absolute_difference_in_changes_between_members_as_percent_of_their_mean_size": 19.3}, "r²SCAN-D4 against ωB97M-V": {"on_each_member's_sign": {"agree": 3, "disagree": 0}, "on_each_pair's_order": {"agree": 3, "disagree": 0}, "mean_difference": 0.16, "mean_absolute_difference_as_percent_of_the_mean_size": 11.1, "mean_absolute_difference_in_changes_between_members_as_percent_of_their_mean_size": 25.8}, "B2GP-PLYP-D3(BJ) against ωB97M-V": {"on_each_member's_sign": {"agree": 3, "disagree": 0}, "on_each_pair's_order": {"agree": 3, "disagree": 0}, "mean_difference": 0.13, "mean_absolute_difference_as_percent_of_the_mean_size": 5.8, "mean_absolute_difference_in_changes_between_members_as_percent_of_their_mean_size": 12.0}, "CCSD(T) against ωB97M-V": {"on_each_member's_sign": {"agree": 3, "disagree": 0}, "on_each_pair's_order": {"agree": 3, "disagree": 0}, "mean_difference": 0.03, "mean_absolute_difference_as_percent_of_the_mean_size": 3.3, "mean_absolute_difference_in_changes_between_members_as_percent_of_their_mean_size": 7.3}}}, {"quantity": "the threshold at 0 K of dissociative ionisation, in eV", "methods_and_checks": ["A threshold is the least energy that an electron has to bring for the parts at rest, with no barrier or resonance calculated, and a negative one means that the step gives out energy. Single points in PySCF, in a triple-zeta basis with diffuse functions (quadruple zeta for CCSD(T)), on ωB97X-D3(BJ) structures, with a shared spin–orbit shift and, unless the value is vertical, zero-point energy. A member may never have been made. Each ion has the lowest form that any start reached. Other isomers weren't searched for, and may lie lower. The check that follows covers only the members that are marked as within it. On 16 measured thresholds of dissociative ionisation (of halomethanes, three hydrides and three carbonyls), ωB97M-V is off by a mean of 0.25 eV (2.1%), which passes the limit of 3% that was set beforehand, as do its trends."], "members": [{"member": "e⁻ + SiPh → Si⁺ + Ph + 2 e⁻", "ωB97M-V": 11.48, "PBE0-D3(BJ)": 11.72, "r²SCAN-D4": 11.67, "B2GP-PLYP-D3(BJ)": 11.6, "CCSD(T)": 11.65}, {"member": "e⁻ + SiPhF2 → SiF2⁺ + Ph + 2 e⁻", "ωB97M-V": 12.81, "PBE0-D3(BJ)": 12.93, "r²SCAN-D4": 12.76, "B2GP-PLYP-D3(BJ)": 12.92, "CCSD(T)": 12.94}, {"member": "e⁻ + SiPhF3 → SiF3⁺ + Ph + 2 e⁻", "ωB97M-V": 13.78, "PBE0-D3(BJ)": 13.77, "r²SCAN-D4": 13.6, "B2GP-PLYP-D3(BJ)": 13.81, "CCSD(T)": 13.82}], "agreement": {"margin": 0.05, "all methods": {"on_each_member's_sign": {"agree": 3, "disagree": 0}, "on_each_pair's_order": {"agree": 3, "disagree": 0}}, "PBE0-D3(BJ) against ωB97M-V": {"on_each_member's_sign": {"agree": 3, "disagree": 0}, "on_each_pair's_order": {"agree": 3, "disagree": 0}, "mean_difference": 0.117, "mean_absolute_difference_as_percent_of_the_mean_size": 1.0, "mean_absolute_difference_in_changes_between_members_as_percent_of_their_mean_size": 10.9}, "r²SCAN-D4 against ωB97M-V": {"on_each_member's_sign": {"agree": 3, "disagree": 0}, "on_each_pair's_order": {"agree": 3, "disagree": 0}, "mean_difference": -0.0133, "mean_absolute_difference_as_percent_of_the_mean_size": 1.1, "mean_absolute_difference_in_changes_between_members_as_percent_of_their_mean_size": 16.1}, "B2GP-PLYP-D3(BJ) against ωB97M-V": {"on_each_member's_sign": {"agree": 3, "disagree": 0}, "on_each_pair's_order": {"agree": 3, "disagree": 0}, "mean_difference": 0.0867, "mean_absolute_difference_as_percent_of_the_mean_size": 0.7, "mean_absolute_difference_in_changes_between_members_as_percent_of_their_mean_size": 3.9}, "CCSD(T) against ωB97M-V": {"on_each_member's_sign": {"agree": 3, "disagree": 0}, "on_each_pair's_order": {"agree": 3, "disagree": 0}, "mean_difference": 0.113, "mean_absolute_difference_as_percent_of_the_mean_size": 0.9, "mean_absolute_difference_in_changes_between_members_as_percent_of_their_mean_size": 5.7}}}, {"quantity": "the threshold at 0 K of dissociative attachment, with the electron on what remains, in eV", "methods_and_checks": ["A threshold is the least energy that an electron has to bring for the parts at rest, with no barrier or resonance calculated, and a negative one means that the step gives out energy. Single points in PySCF, in a triple-zeta basis with diffuse functions (quadruple zeta for CCSD(T)), on ωB97X-D3(BJ) structures, with a shared spin–orbit shift and, unless the value is vertical, zero-point energy. A member may never have been made. Each ion has the lowest form that any start reached. Other isomers weren't searched for, and may lie lower. Thresholds of attachment aren't checked against measurements."], "members": [{"member": "e⁻ + SiPh → Si⁻ + Ph", "ωB97M-V": 2.3, "PBE0-D3(BJ)": 2.09, "r²SCAN-D4": 1.86, "B2GP-PLYP-D3(BJ)": 2.35, "CCSD(T)": 2.13}, {"member": "e⁻ + SiPhF2 → SiF2⁻ + Ph", "ωB97M-V": 1.82, "PBE0-D3(BJ)": 1.86, "r²SCAN-D4": 1.82, "B2GP-PLYP-D3(BJ)": 2.01, "CCSD(T)": 1.93}, {"member": "e⁻ + SiPhF3 → SiF3⁻ + Ph", "ωB97M-V": 2.23, "PBE0-D3(BJ)": 2.24, "r²SCAN-D4": 2.2, "B2GP-PLYP-D3(BJ)": 2.4, "CCSD(T)": 2.36}], "agreement": {"margin": 0.05, "all methods": {"on_each_member's_sign": {"agree": 3, "disagree": 0}, "on_each_pair's_order": {"agree": 1, "disagree": 1, "too_close_to_tell": 1}}, "PBE0-D3(BJ) against ωB97M-V": {"on_each_member's_sign": {"agree": 3, "disagree": 0}, "on_each_pair's_order": {"agree": 2, "disagree": 1}, "mean_difference": -0.0533, "mean_absolute_difference_as_percent_of_the_mean_size": 4.1, "mean_absolute_difference_in_changes_between_members_as_percent_of_their_mean_size": 52.1}, "r²SCAN-D4 against ωB97M-V": {"on_each_member's_sign": {"agree": 3, "disagree": 0}, "on_each_pair's_order": {"agree": 1, "disagree": 1, "too_close_to_tell": 1}, "mean_difference": -0.157, "mean_absolute_difference_as_percent_of_the_mean_size": 7.4, "mean_absolute_difference_in_changes_between_members_as_percent_of_their_mean_size": 91.7}, "B2GP-PLYP-D3(BJ) against ωB97M-V": {"on_each_member's_sign": {"agree": 3, "disagree": 0}, "on_each_pair's_order": {"agree": 2, "disagree": 0, "too_close_to_tell": 1}, "mean_difference": 0.137, "mean_absolute_difference_as_percent_of_the_mean_size": 6.5, "mean_absolute_difference_in_changes_between_members_as_percent_of_their_mean_size": 29.2}, "CCSD(T) against ωB97M-V": {"on_each_member's_sign": {"agree": 3, "disagree": 0}, "on_each_pair's_order": {"agree": 2, "disagree": 1}, "mean_difference": 0.0233, "mean_absolute_difference_as_percent_of_the_mean_size": 6.5, "mean_absolute_difference_in_changes_between_members_as_percent_of_their_mean_size": 62.5}}}]}